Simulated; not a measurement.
{"formula": "Cr4OF11", "space_group": "C2", "property": "lattice thermal conductivity", "of": {"temperature_K": 300}, "method": {"name": "the phonons' Boltzmann equation with three-phonon, four-phonon and isotope scattering but none by spins, and wave-like tunnelling between branches, on forces from r²SCAN+U", "program": "The DFT code, phono3py 4.13 and FourPhonon 1.3, with our own scripts for the force constants", "known_error": "In our test of r²SCAN near 300 K on 44 crystals that are bonded in three dimensions, it lay typically 13% above single crystals' measured values and 50% above polycrystals', and one in ten was off by a factor of 2. None of those was a metal or a magnet, or held hydrogen."}, "notes": ["The conductivity is a mean over directions, for the perfect lattice as it is at 0 K, whether or not that survives to this temperature.", "The force constants were fitted to the forces in 140 randomly displaced supercells, with Born charges found by perturbation theory with PBEsol+U, on the crystal as relaxed in that, with a U of 2.8 eV on Cr.", "The forces are those of the ferromagnetic state that was calculated, at 0 K. Heat that the spins carry is left out, and so is their scattering of phonons. That scattering would lower the lattice's part, above all where the spins are disordered. In our test at 300 K, MnF₂, MnO and MnTe, and NiO and Fe₂O₃ with a U, came out at 0.7 to 1.4 times their measured conductivities, but Cr₂O₃ at 3.4 times.", "The strongest bonds set the cubic forces' share, which says little of a loosely held atom.", "The carriers' medians are weighted by the heat that each mode carries, and that of the free path needn't be the product of the other two. These medians follow whichever modes still carry the heat, so more scattering can raise them.", "Branches are counted from the lowest at each wavevector.", "The phonons' mesh has 450 wavevectors, and a listed mode's share of the heat is that of all its equivalent wavevectors together. The modes nearest Γ also stand for the longer waves that the mesh misses, so their shares, and those of the lowest frequencies, depend on the mesh.", "Tunnelling between branches is in the conductivity, and is left out of the shares of the heat and of the medians.", "The crystal is taken as perfectly ordered, and any mixing of its elements on one kind of site, as in a solid solution, would usually lower the conductivity, and greatly if their masses differ widely.", "An element's sites are numbered in the order in which the structure lists them.", "The heat capacity and the diffusivity too are the vibrations' alone.", "Wavevectors q are in the reciprocal axes of the conventional cell.", "The remaining notes are on the crystal's structure and ground state.", "In our tests on five chlorides and bromides, the gap in r²SCAN with a U was up to 1.5 eV too narrow. We have tested no fluoride, whose gap may be several eV too narrow.", "r²SCAN+U can choose the wrong magnetic order, or give one to a crystal that really has none."], "caution": "The crystal's structure or ground state is in some doubt; see the notes after the results.", "structure": {"cell": {"a": 9.2, "b": 4.928, "c": 8.45, "beta": 107.16}, "sites": [["Cr", "4c", 0.1173, 0, 0.8832], ["Cr", "4c", 0.1266, 0.4956, 0.3734], ["O", "2a", 0, 0.1302, 0], ["F", "2b", 0, 0.6261, 0.5], ["F", "4c", 0.0006, 0.1794, 0.3133], ["F", "4c", 0.0011, 0.6799, 0.1815], ["F", "4c", 0.2467, 0.8687, 0.7528], ["F", "4c", 0.2496, 0.3122, 0.5655], ["F", "4c", 0.2498, 0.8099, 0.0656]], "relaxed_in": "r²SCAN+U (U = 1 eV on Cr)", "starting_structure": "a calculated one from the Alexandria database"}, "values": {"conductivity_W_per_m_K": 13, "conductivity_by_axis_W_per_m_K": {"a": 16, "b": 12, "c": 12}, "principal_conductivities_W_per_m_K": [12, 12, 16], "isotopically_pure_conductivity_W_per_m_K": 13, "conductivity_in_100_nm_grains_W_per_m_K": 9.1, "conductivity_by_axis_within_one_100_nm_grain_W_per_m_K": {"a": 11, "b": 8.5, "c": 7.5}, "frequency_below_which_heat_is_carried_in_100_nm_grains_cm-1": {"50%": 100, "90%": 229}, "percent_of_heat_by_the_lowest_three_branches_in_100_nm_grains": 67, "lattice_thermal_diffusivity_mm2_per_s": 4.7, "isochoric_heat_capacity_MJ_per_m3_K": 2.86, "heat_carriers": {"median_free_path_nm": 38, "median_speed_km_per_s": 3.8, "median_lifetime_ps": 9.4, "percent_of_heat_capacity_that_carries_half_the_heat": 1.7}, "frequency_below_which_heat_is_carried_cm-1": {"50%": 80, "90%": 188}, "percent_of_heat_by_frequency_cm-1": {"0 to 50": 26, "50 to 100": 37, "100 to 150": 24, "150 to 200": 4, "200 to 250": 4, "250 to 300": 1, "over 300": 4}, "percent_of_heat_by_branch": {"1": 31, "2": 28, "3": 18, "4": 6, "5": 4, "6": 2, "7 to 48": 12}, "modes_that_carry_the_most_heat": [{"branch": 3, "at": "q = (1/5, 0, 0)", "equivalent_wavevectors": 2, "frequency_cm-1": 45, "speed_km_per_s": 5.9, "lifetime_ps": 44, "percent_of_heat": 2.1}, {"branch": 2, "at": "q = (1/5, 1/9, 0)", "equivalent_wavevectors": 4, "frequency_cm-1": 43, "speed_km_per_s": 5.7, "lifetime_ps": 26, "percent_of_heat": 2.1}, {"branch": 2, "at": "q = (0, 1/9, 1/5)", "equivalent_wavevectors": 4, "frequency_cm-1": 43, "speed_km_per_s": 5.4, "lifetime_ps": 28, "percent_of_heat": 2.0}, {"branch": 1, "at": "q = (1/5, 1/9, −1/5)", "equivalent_wavevectors": 4, "frequency_cm-1": 45, "speed_km_per_s": 5.2, "lifetime_ps": 26, "percent_of_heat": 1.8}, {"branch": 2, "at": "q = (1/5, 1/9, −1/5)", "equivalent_wavevectors": 4, "frequency_cm-1": 47, "speed_km_per_s": 5.3, "lifetime_ps": 22, "percent_of_heat": 1.5}, {"branch": 1, "at": "q = (1/5, 1/9, 0)", "equivalent_wavevectors": 4, "frequency_cm-1": 28, "speed_km_per_s": 2.7, "lifetime_ps": 82, "percent_of_heat": 1.5}, {"branch": 1, "at": "q = (1/5, 0, −1/5)", "equivalent_wavevectors": 2, "frequency_cm-1": 27, "speed_km_per_s": 2.9, "lifetime_ps": 110, "percent_of_heat": 1.3}, {"branch": 2, "at": "q = (1/5, 1/9, 1/5)", "equivalent_wavevectors": 4, "frequency_cm-1": 48, "speed_km_per_s": 4.7, "lifetime_ps": 27, "percent_of_heat": 1.2}], "heat_capacity_weighted_anharmonic_linewidth_percent_of_frequency": 1.4, "cubic_forces_at_classical_thermal_displacements_percent_of_harmonic": 17, "four_phonon_percent_of_heat_carrying_phonons_scattering": 6, "tunnelling_percent_of_conductivity": 6}, "ground_state": {"method": "r²SCAN+U", "program": "dft", "energy_above_hull_meV_per_atom": 28, "magnetic_order": "ferromagnetic", "kind_of_order_is_decided_in_this_method": false}, "notes_on_the_results": {"notes": ["The direction of the lowest principal value lies 1° from c.", "The conductivity would be 6% higher without four-phonon scattering, and unchanged in the relaxation-time approximation.", "Our own correction for the longest sound waves, which phono3py's mesh samples poorly, gives 10% of the conductivity.", "The grains' walls are taken to scatter every phonon. The conductivity in grains includes 0.75 W/(m K) of tunnelling, which was calculated again with the walls' scattering added to the modes' widths. The values by axis within one grain include tunnelling.", "Tunnelling isn't calculated again for the mean values without four-phonon scattering and with one isotope of each element, but is held at 0.75 W/(m K).", "By the fitted force constants, the lowest optical mode at Γ is 134 cm⁻¹, with 74% of its kinetic energy on F (25% on F4 and 19% on F6) and 25% on Cr (13% on Cr2 and 12% on Cr1); and the lowest mode of the waves that double the cell, at q = (0, 0, 1/2), is 86 cm⁻¹, moving the atoms mostly along c, with 51% of its kinetic energy on F (16% on F6 and 13% on F2) and 44% on Cr (36% on Cr1). A mode can be low because its atoms are heavy, so these shares needn't show which atom is held most loosely.", "A separate calculation of its harmonic spectrum, by frozen waves, found no imaginary mode at its own wavevectors.", "The remaining notes are on the crystal's structure and ground state.", "The magnetic order is undecided, since the runs disagree on how the lowest states rank."]}, "run_times": {"this_property": ["Drawing of randomly displaced supercells: 3 s on 4 vCPUs (Intel Xeon).", "r²SCAN+U single point, 146 runs (spin-polarised): from 12 s (48 atoms, 2×2×2 k-mesh) to 1.9 min (80 atoms, 8 k-points) on 16 vCPUs, summing to 1.7 h.", "PBEsol+U single point, 4 runs (16 atoms, spin-polarised): from 13 s (30 k-points, light settings) to 41 s (64 k-points) on 4 vCPUs (Intel Xeon), summing to 88 s.", "PBEsol+U single point, 2 runs (16 atoms, 240 k-points, spin-polarised): 18 to 27 s each on 16 vCPUs (Intel Xeon).", "PBEsol+U search for the lowest filling of the orbitals, 2 runs (16 atoms, 15 k-points, spin-polarised, light settings): 9 to 16 s each on 4 vCPUs (Intel Xeon).", "PBEsol+U relaxation (16 atoms, 96 k-points, spin-polarised, 6 steps): 30 s on 16 vCPUs (Intel Xeon).", "PBEsol+U single point with band energies, 2 runs (16 atoms, 240 k-points, spin-polarised): 23 s (bands at 35 k-points) and 41 s (bands at 219 k-points) on 16 vCPUs (Intel Xeon).", "PBEsol+U DFPT permittivity and Born charges with their ground state (16 atoms, 144 k-points, further k-points of its own for the field's response, spin-polarised): 96 s on 16 vCPUs (Intel Xeon).", "phono3py and FourPhonon, phonon Boltzmann transport with three-phonon scattering and randomly sampled four-phonon processes, after a fit of force constants to given forces (16 atoms, 450 three-phonon q-points): 8.2 min on 16 vCPUs (Intel Xeon).", "Together these used 30 vCPU-hours."]}}